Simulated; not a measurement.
{"formula": "Ba2ScCl7", "space_group": "P2_1", "property": "orbital make-up of the electronic states", "method": {"name": "r²SCAN+rVV10, with Löwdin's projections of the states", "program": "our DFT code", "known_error": "In our tests on 61 crystals, our DFT code and VASP agreed within 0.05 eV on a centre and 1 point on a share nine times in ten, but another choice of orbitals often changes a share by 10 to 60% of itself, and typically moves a centre by 0.1 eV, or by 0.3 for an early metal's d and 0.7 for a metal's p."}, "notes": ["Our DFT code projects the states on free atoms' orbitals, made orthogonal by Löwdin's method, and our own script averages over energy, so counts and shares are approximate.", "A shell's centre is the mean energy of the middle 80% of its filled states, over all its element's atoms, and its marks are the means around their 10% and 90% points. Its count includes its share of the bonds, so a formally empty shell has one too.", "Energies are from the valence-band top, and states are counted down to −17 eV. A shell may have gaps between its marks, so its centre is a mean and needn't be a level. Weight in a distant band can pull a mark far out, and the centre too.", "The shares of the highest filled and the lowest empty state are means over any states that are degenerate with them. Those within 0.3 eV can differ, since a flatter band nearby can outweigh that state.", "The rest of the states lies in shells that aren't named, such as most elements' outer s, or in no orbital, as between the atoms. Most metals' empty p shells aren't projected on, so their neighbours' counts and shares take in part of that weight.", "The empty d shell of Ba is projected on for the shares, and not for the counts.", "The d shells of Ba and Sc are wide enough to take in part of the neighbours' states, so their weight in the filled states can be too high.", "These states are calculated without spin–orbit coupling, which would split Ba 5p.", "The remaining notes are on the crystal's structure and ground state.", "The gap of a halide in r²SCAN+rVV10 is typically 25 to 35% too narrow, by our tests."], "structure": {"cell": {"a": 6.849, "b": 13.428, "c": 12.022, "beta": 95.34}, "sites": [["Ba", "2a", 0.1986, 0, 0.2704], ["Ba", "2a", 0.2273, 0.7687, 0.885], ["Ba", "2a", 0.251, 0.4158, 0.3794], ["Ba", "2a", 0.2658, 0.1763, 0.7529], ["Sc", "2a", 0.2854, 0.7092, 0.458], ["Sc", "2a", 0.3113, 0.4745, 0.9522], ["Cl", "2a", 0.0096, 0.8308, 0.4131], ["Cl", "2a", 0.0229, 0.5771, 0.9779], ["Cl", "2a", 0.0393, 0.5862, 0.4984], ["Cl", "2a", 0.0689, 0.3368, 0.8973], ["Cl", "2a", 0.1241, 0.9661, 0.7685], ["Cl", "2a", 0.1325, 0.2184, 0.2725], ["Cl", "2a", 0.2533, 0.6484, 0.2607], ["Cl", "2a", 0.2923, 0.5404, 0.7586], ["Cl", "2a", 0.3684, 0.7774, 0.6421], ["Cl", "2a", 0.3811, 0.4037, 0.1377], ["Cl", "2a", 0.4258, 0.8623, 0.1084], ["Cl", "2a", 0.4452, 0.0822, 0.5173], ["Cl", "2a", 0.4625, 0.1172, 0.9978], ["Cl", "2a", 0.4861, 0.3386, 0.6079]], "relaxed_in": "r²SCAN+rVV10", "starting_structure": "a calculated one from the Materials Project"}, "values": {"filled_shells": {"Ba 5p": {"electrons_per_atom": 6.0, "centre_eV": -10.9, "lower_mark_eV": -11.3, "upper_mark_eV": -10.5}, "Sc 3d": {"electrons_per_atom": 1.5, "centre_eV": null, "lower_mark_eV": null, "upper_mark_eV": -1.3}, "Cl 3p": {"electrons_per_atom": 5.6, "centre_eV": -1.59, "lower_mark_eV": -2.8, "upper_mark_eV": -0.5}}, "shares_within_0.3_eV_of_the_valence_band_top_percent": {"Cl 3p": 97, "Ba 5d": 2, "Sc 3d": 1, "the rest": 1}, "shares_within_0.3_eV_of_the_conduction_band_bottom_percent": {"Sc 3d": 85, "Cl 3p": 8, "Ba 5d": 3, "the rest": 3}, "shares_of_the_highest_filled_state_percent": {"Cl 3p": 97, "Ba 5d": 1, "Sc 3d": 1, "the rest": 1}, "shares_of_the_lowest_empty_state_percent": {"Sc 3d": 85, "Cl 3p": 7, "Ba 5d": 4, "the rest": 4}}, "ground_state": {"method": "r²SCAN+rVV10", "program": "our DFT code", "energy_above_hull_meV_per_atom": 8, "magnetic_order": "none"}, "notes_on_the_results": {"notes": ["Part of Sc 3d lies far down, among the s bands, which pull its lower mark down to −11.3 eV, and can pull its centre too, which comes out at −2.88 eV, so neither is given as a value.", "The highest energy at which Ba 5p holds most of the states is −10.36 eV, and the next band begins 6.85 eV above that."]}, "run_times": {"this_property": ["Our DFT code, r²SCAN+rVV10 single point with density of states, 2 runs (40 atoms, 36 k-points, 200-point k-mesh for the density of states): 6.4 to 8.6 min each on 16 vCPUs (AMD EPYC).", "Of these, the runs added for the analysis of the shells (methods run: r²SCAN+rVV10) used 1.7 vCPU-hours.", "Of these, the runs added for the analysis of the band edges (methods run: r²SCAN+rVV10) used 2.3 vCPU-hours.", "A calculation may also rest on runs that weren't added for it."]}}